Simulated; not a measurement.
{"formula": "LuPdIn", "space_group": "P-62m", "property": "relaxed structure and formation energy", "method": {"name": "r²SCAN", "program": "dft", "known_error": "On alloys and other crystals with few anions or none in our tests, it missed measured formation enthalpies by 0.05 eV per atom and volumes by 1.5% on average. Its competing phases and elements may have used one too. Put on one zero, their energies agreed within 0.13 meV per atom in nine of ten, but about one magnetic run in fifty ended in another state."}, "notes": ["A learned potential took the relaxation's first steps, and DFT finished it. No distortion of lower symmetry was looked for, except any that an order of spins or orbitals brings, so the crystal may be unstable against one.", "The hull is built from a list of measured and predicted phases of these elements, in the same method. Most of those were relaxed by a learned potential and then loosely by DFT, which in a few left the potential's cell as it was.", "In our tests the cohesive energies of 22 transition metals missed by 0.4 eV per atom on average, and a compound carries its elements' errors in proportion.", "The states at the Fermi level are averaged over about 0.1 eV.", "A label such as Pd1 counts that element's sites, in the structure's order."], "caution": "Some of these results are doubtful; see the notes after them.", "structure": {"cell": {"a": 7.716, "c": 3.617}, "sites": [["Lu", "3f", 0.4033, 0, 0], ["Pd", "1a", 0, 0, 0], ["Pd", "2d", "1/3", "2/3", 0.5], ["In", "3g", 0.7334, 0, 0.5]], "relaxed_in": "r²SCAN", "before_relaxation": {"source": "a calculated one from the Materials Project", "space_group": "P-62m", "cell": {"a": 7.623, "c": 3.709}, "sites": [["Lu", "3f", 0.406, 0, 0], ["Pd", "1a", 0, 0, 0], ["Pd", "2d", "1/3", "2/3", 0.5], ["In", "3g", 0.7363, 0, 0.5]]}}, "values": {"formation_energy_eV_per_atom": -0.856, "energy_above_hull_meV_per_atom": 0, "cohesive_energy_eV_per_atom": 4.47, "band_gap_eV": 0.0, "states_at_fermi_level_per_eV_per_atom": 0.7, "unenhanced_sommerfeld_coefficient_mJ_per_K2_per_mol_of_atoms": 1.65, "density_g_per_cm3": 10.58, "volume_Å3_per_atom": 20.72, "magnetic_order": "none", "dimensions_of_bonding": 3, "is_polar": false, "nearest_neighbours_Å": {"Pd–In": 2.74, "Lu–Pd": 2.96}, "neighbours": {"Lu": "5 Pd (4 at 2.96 and 1 at 3.11 Å), 6 In (2 at 3.12 and 4 at 3.28 Å) and 2 Lu at 3.62 Å", "Pd1": "6 In at 2.74 Å and 3 Lu at 3.11 Å", "Pd2": "3 In at 2.86 Å and 6 Lu at 2.96 Å", "In": "4 Pd (2 at 2.74 and 2 at 2.86 Å) and 6 Lu (2 at 3.12 and 4 at 3.28 Å)"}, "shortest_distances_of_other_pairs_Å": {"In–In": 3.56, "Pd–Pd": 3.62}, "lowest_mixture_of_other_formulas": [{"formula": "Lu3Pd2In4", "space_group": "P-6", "share_of_atoms": 0.5, "formation_energy_eV_per_atom": -0.758, "structure_is_by_analogy": true}, {"formula": "Lu2Pd2In", "space_group": "P4/mbm", "share_of_atoms": 0.278, "formation_energy_eV_per_atom": -0.905, "structure_is_from": "the Materials Project"}, {"formula": "LuPd2In", "space_group": "Fm-3m", "share_of_atoms": 0.222, "formation_energy_eV_per_atom": -0.886, "structure_is_from": "the Materials Project"}], "energy_above_that_mixture_meV_per_atom": -29}, "notes_on_the_results": {"notes": ["The formation energy is relative to hcp Lu (ferromagnetic in r²SCAN, unlike the real metal; the moments lower it by about 25 meV per atom), fcc Pd (ferromagnetic in r²SCAN, unlike the real metal; the moments lower it by about 10 meV per atom) and tetragonal In.", "Learned potentials relaxed some other structures of this formula and put them higher, and DFT didn't calculate them, so one may still be lower. The nearest is in space group Pnma, and is estimated to lie about 30 meV per atom higher.", "The relaxed crystal is itself among the listed phases, one from the Materials Project, and the Materials Project or the COD lists a sample in its space group.", "No lower state came from starting with parallel or opposed spins."]}, "run_times": {"relaxation_and_ground_state": ["r²SCAN single point, 9 runs: from 16 s (9 atoms, 250 k-points, light settings) to 61 s (18 atoms, 5×5×5 k-mesh, spin-polarised, light settings) on 4 vCPUs (AMD EPYC), summing to 4.5 min.", "r²SCAN single point, 3 runs (18 atoms, spin-polarised, light settings): from 32 s (5×5×5 k-mesh) to 45 s (180 k-points) on 16 vCPUs (AMD EPYC), summing to 2.0 min.", "r²SCAN relaxation (9 atoms, 250 k-points, 7 steps): 37 s on 4 vCPUs (AMD EPYC).", "r²SCAN single point with band energies (9 atoms, 275 k-points, bands at 132 k-points): 20 s on 16 vCPUs (AMD EPYC).", "Together these used 57 vCPU-minutes."]}}